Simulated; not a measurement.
{"formula": "BaLa2CuS4", "space_group": "Cmcm", "property": "Bader charges", "method": {"name": "r²SCAN+rVV10, with Bader's analysis of the density", "program": "our DFT code", "known_error": "In our tests on over 100 crystals, our DFT code's and VASP's mean charges of an element differed by 0.01 e in the median, and by about 0.3 e at most, in perchlorates, where our DFT code's match a calculation with all the electrons."}, "notes": ["Sites are numbered by element in the order of the structure's list, and are given only where an element's atoms differ by 0.05 e or more.", "A Bader charge is not an oxidation state: in a salt it's usually smaller, and in an alloy it also counts how the atoms share the space.", "Our own script averages the atoms' charges, and gives any maximum of the density on a bond between two like atoms of a non-metal or metalloid to those atoms.", "Electrons between the atoms, as in an electride, count as an atom's unless the density has a maximum there."], "structure": {"cell": {"a": 4.104, "b": 13.8, "c": 14.123}, "sites": [["Ba", "4c", 0, 0.1081, 0.25], ["La", "8f", 0, 0.3685, 0.0575], ["Cu", "4c", 0, 0.839, 0.25], ["S", "4a", 0, 0, 0], ["S", "4c", 0, 0.4307, 0.25], ["S", "8f", 0, 0.2697, 0.6233]], "relaxed_in": "r²SCAN+rVV10", "starting_structure": "a calculated one from the Alexandria database"}, "values": {"mean_charges_e": {"Ba": 1.47, "La": 1.73, "Cu": 0.42, "S": -1.34}, "charges_of_unlike_sites_e": {"S1": -1.45, "S2": -1.24, "S3": -1.33}, "mean_basin_volumes_Å3": {"Ba": 26.9, "La": 21.6, "Cu": 13.9, "S": 29.0}}, "ground_state": {"method": "r²SCAN+rVV10", "program": "our DFT code", "energy_above_hull_meV_per_atom": 116, "magnetic_order": "none"}, "run_times": {"this_property": ["Our DFT code, r²SCAN+rVV10 single point with Bader charges (16 atoms, 240 k-points): 38 s on 16 vCPUs (Intel Xeon)."]}}